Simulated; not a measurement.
{"formula": "AuIrTe2", "space_group": "R-3m", "property": "a calculation that gave no result", "of": {"calculation": "an absorption spectrum with spin–orbit coupling", "settings": {"gap": "HSE06", "wavelength": 589, "thickness": 500}}, "method": {"name": "an absorption spectrum with spin–orbit coupling, for the crystal as relaxed in r²SCAN+rVV10", "program": "dft"}, "notes": ["The remaining notes are on the crystal's structure and ground state.", "Without spin–orbit coupling, a narrow gap in r²SCAN+rVV10 of a compound of Sb, Te, Hg or Tl can be too wide as well as too narrow.", "With spin–orbit coupling a gap in r²SCAN+rVV10 is usually too narrow, so it needn't be nearer the real one than the gap without."], "structure": {"cell": {"a": 3.989, "c": 23.327}, "sites": [["Au", "3a", 0, 0, 0], ["Ir", "3b", 0, 0, 0.5], ["Te", "6c", 0, 0, 0.1105]], "relaxed_in": "r²SCAN+rVV10", "starting_structure": "a calculated one from the Alexandria database"}, "ground_state": {"method": "r²SCAN+rVV10", "program": "dft", "energy_above_hull_meV_per_atom": 124, "magnetic_order": "none"}, "notes_on_the_results": {"notes": ["With spin–orbit coupling r²SCAN's bands have no gap, against 0.34 eV without it, and a metal's spectrum with the coupling hasn't been set up here."]}, "run_times": {"this_calculation": ["r²SCAN single point, 2 runs (4 atoms): 5 s (100 k-points) and 7 s (432 k-points) on 4 vCPUs (AMD EPYC).", "r²SCAN single point with band energies, 4 runs (4 atoms, 256 k-points): from 5 s (bands at 4 k-points) to 11 s (bands at 152 k-points) on 4 vCPUs (AMD EPYC), summing to 33 s.", "r²SCAN+SOC single point with band energies (4 atoms, 196 k-points, with a search for the band edges over many further k-points): 7 s on 16 vCPUs (AMD EPYC).", "Together these used 4.9 vCPU-minutes."]}}